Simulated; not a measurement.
{"formula": "RbZn2MnCl8", "space_group": "P-1", "property": "electric field gradients and quadrupole couplings", "method": {"name": "r²SCAN+U+rVV10 (U = 1.7 eV on Mn)", "program": "dft", "known_error": "In our tests on 74 crystals, none a known magnet or with a U, 83 quadrupole couplings lay typically 10% from the measured ones, but small ones can be far off, and in four salts with nearly degenerate d orbitals Fe's Mössbauer splittings were mostly 1.6 to 3 times too large."}, "notes": ["The gradients are for atoms at rest. Vzz is the tensor's principal value of largest size. A coupling is the size of eQVzz/h, for the isotope's tabulated quadrupole moment Q (Stone, IAEA, INDC(NDS)-0833, 2021). A site's number counts its element's sites in the structure's order.", "The gradients are those of the magnetic state, whose order, uneven filling of the orbitals or slight distortion can give a site a gradient or an asymmetry that the structure's symmetry forbids. Where it makes a site's atoms differ, the largest is given. An NQR line leaves out the hyperfine field of that order, which would split it.", "The remaining notes are on the crystal's structure and ground state.", "In our tests on five chlorides and bromides, the gap in r²SCAN with a U was up to 1.5 eV too narrow.", "r²SCAN+U+rVV10 can choose the wrong magnetic order, or give one to a crystal that really has none.", "With a U, an order of the d orbitals can distort a crystal far more than it really does."], "caution": "The crystal's structure or ground state is in some doubt; see the notes after the results.", "values": {"sites": {"Rb": {"Vzz_1e21_V_per_m2": 3.18, "asymmetry": 0.15, "isotope": "87Rb", "quadrupole_coupling_size_MHz": 10.3, "highest_NQR_line_MHz": 5.15}, "Zn": {"Vzz_1e21_V_per_m2": -4.68, "asymmetry": 0.51, "isotope": "67Zn", "quadrupole_coupling_size_MHz": 13.8, "highest_NQR_line_MHz": 3.96}, "Mn": {"Vzz_1e21_V_per_m2": -3.87, "asymmetry": 0.08, "isotope": "55Mn", "quadrupole_coupling_size_MHz": 30.9, "highest_NQR_line_MHz": 9.25}, "Cl1": {"Vzz_1e21_V_per_m2": 12.0, "asymmetry": 0.76, "Vzz_axis": "at 14° to its shortest bond (to Zn)", "isotope": "35Cl", "quadrupole_coupling_size_MHz": 23.8, "highest_NQR_line_MHz": 13.0}, "Cl2": {"Vzz_1e21_V_per_m2": 15.8, "asymmetry": 0.71, "Vzz_axis": "at 41° to its shortest bond (to Zn)", "isotope": "35Cl", "quadrupole_coupling_size_MHz": 31.2, "highest_NQR_line_MHz": 16.9}, "Cl3": {"Vzz_1e21_V_per_m2": 12.7, "asymmetry": 0.07, "Vzz_axis": "towards a neighbouring Zn", "isotope": "35Cl", "quadrupole_coupling_size_MHz": 25.1, "highest_NQR_line_MHz": 12.6}, "Cl4": {"Vzz_1e21_V_per_m2": 15.9, "asymmetry": 0.74, "Vzz_axis": "at 42° to its shortest bond (to Zn)", "isotope": "35Cl", "quadrupole_coupling_size_MHz": 31.3, "highest_NQR_line_MHz": 17.0}}}, "structure": {"cell": {"a": 6.076, "b": 6.11, "c": 9.459, "alpha": 72.59, "beta": 74.98, "gamma": 61.65}, "sites": [["Rb", "1a", 0, 0, 0], ["Zn", "2i", 0.2375, 0.2305, 0.2644], ["Mn", "1h", 0.5, 0.5, 0.5], ["Cl", "2i", 0.135, 0.789, 0.6647], ["Cl", "2i", 0.223, 0.5624, 0.3452], ["Cl", "2i", 0.3324, 0.3197, 0.0204], ["Cl", "2i", 0.4321, 0.1514, 0.6512]], "relaxed_in": "r²SCAN+U+rVV10 (U = 1.7 eV on Mn)", "starting_structure": "a calculated one from the Alexandria database"}, "ground_state": {"method": "r²SCAN+U+rVV10", "program": "dft", "energy_above_hull_meV_per_atom": 56, "magnetic_order": "ferromagnetic", "kind_of_order_is_decided_in_this_method": false}, "notes_on_the_results": {"notes": ["By Löwdin's projections, Cl2's p orbital along the axis of Vzz holds 1.70 electrons, and the two across it 1.92 each on average; Cl3's p orbital along the axis of Vzz holds 1.78 electrons, and the two across it 1.95 each on average; Cl4's p orbital along the axis of Vzz holds 1.69 electrons, and the two across it 1.92 each on average. These counts move charge from anions to cations, so they compare only between sites with like neighbours, and to about 0.03 electron. In our tests such counts followed large changes of a gradient, but not always those of about 10%.", "The remaining notes are on the crystal's structure and ground state.", "The crystal's relaxation moved far from the starting structure.", "The crystal's relaxation began in space group R-3 with 12 atoms in the primitive cell, and didn't keep that symmetry.", "The magnetic order is undecided, since the lowest states are too close to rank with confidence.", "The electrons with a U may settle in several states, and this is the lowest that a search found in this cell."]}, "run_times": {"this_property": ["r²SCAN+U+rVV10 single point with electric field gradients (12 atoms, 144 k-points, spin-polarised): 45 s on 16 vCPUs (Intel Xeon).", "r²SCAN+U+rVV10 single point (12 atoms, 144 k-points, spin-polarised): 62 s on 16 vCPUs (Intel Xeon).", "Together these used 29 vCPU-minutes."]}}